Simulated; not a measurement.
{"formula": "Rb3V2F7", "space_group": "I4/mmm", "property": "magnetocrystalline anisotropy and orbital moments", "method": {"name": "r²SCAN with spin–orbit coupling, in the projected form, by second variation", "program": "dft", "known_error": "On insulators with first-row d³ or high-spin d⁵ ions in our tests, it missed the measured anisotropy by up to 0.35 meV per magnetic atom. On eight of those in the DFT code, second variation missed by up to 0.13 meV, which was half of that crystal's measured value, and gave the wrong sign for one with a tiny anisotropy. r²SCAN has no unique form for spins that can tilt. On 60 random magnets with small cells, in the DFT code but with older PAW data and coarser k-meshes, the spin–orbit part in its multicollinear form, which we trust less, differed from the projected form's by a median of 21%, and had the other sign for 6. In the projected form, second variation came within 10% of self-consistent runs for 56 of the 58 of those that had both."}, "notes": ["Spin–orbit coupling is added to the collinear state by second variation. In r²SCAN the spin moments within atomic spheres are V ±2.25 μB. This calculation leaves out the U, so its moments and gap differ from the ground state's. Without spin–orbit coupling, and on a rough k-mesh, the gap is about 2.1 eV.", "The anisotropy is for 0 K, and includes the dipolar energy. We haven't tested the orbital moments against measurements.", "The remaining notes are on the crystal's structure and ground state.", "In our tests on five chlorides and bromides, the gap in r²SCAN with a U was up to 1.5 eV too narrow. We have tested no fluoride, whose gap may be several eV too narrow.", "r²SCAN+U can choose the wrong magnetic order, or give one to a crystal that really has none."], "structure": {"cell": {"a": 4.183, "c": 22.191}, "sites": [["Rb", "2a", 0, 0, 0], ["Rb", "4e", 0, 0, 0.1853], ["V", "4e", 0, 0, 0.4051], ["F", "2b", 0, 0, 0.5], ["F", "4e", 0, 0, 0.3115], ["F", "8g", 0, 0.5, 0.0944]], "relaxed_in": "r²SCAN+U (U = 1 eV on V)", "starting_structure": "a calculated one from the Alexandria database"}, "values": {"anisotropy_constant_MJ_per_m3": 0.01, "anisotropy_energy_meV_per_magnetic_atom": 0.0063, "easy_axis": "c", "hard_axis": "[110]", "direction_is_clear_of_the_known_error": false, "orbital_moments_μB": {"spins along c": {"V": -0.025}, "spins along [1 −1 0]": {"V": -0.025}}}, "ground_state": {"method": "r²SCAN+U", "program": "dft", "energy_above_hull_meV_per_atom": 0, "magnetic_order": "antiferromagnetic"}, "notes_on_the_results": {"notes": ["In the calculated order, spins are opposed in all of the V–V pairs at 4.18 Å and in all at 4.21 Å. The real crystal's pattern can be another.", "The easiest direction comes out as c. Spins along [1 −1 0] cost 0.0063 meV per magnetic atom more, and along [110], the hardest, 0.0065. The barrier between the first two is K = 0.0103 MJ/m³. K is less than semilocal functionals usually miss by in an insulator, so which direction is easier isn't settled. The order has less symmetry than the crystal, and this is for the domain whose spins are reversed by the shortest step along [1 −1 1] and kept by that along [111].", "In meV per magnetic atom, the energy along [1 −1 0] less that along c is made of −0.0003 from spin–orbit coupling in second variation and +0.0066 from the dipolar fields between the atoms (without a sample's shape). Half the change in each element's spin–orbit energy is Rb −0.0001, V +0.0002, F −0.0003. That splits what two elements cause together equally between them, and would add up to the first part if second order were exact.", "Orbital moments are means over a site's atoms, projected on orthogonalised (Löwdin) atomic orbitals, in second variation, and positive where parallel to the atom's spin.", "The dipolar part is summed over the spin density of the run without spin–orbit coupling. It leaves out each atom's field on itself, taking an atom to be all the points that lie nearest to it. With touching spheres as the atoms, it would be +0.0065 meV per magnetic atom, in place of +0.0066.", "In its projected form, r²SCAN sees the spin density only along the direction that is being tested, so a tilt of the spins away from that direction has no exchange field.", "The finest k-mesh has 256 points, with a smearing of 0.05 eV. The directions are compared by their free energies at that smearing. The PAW data and the cutoff, of 627 eV, are the defaults of the DFT code."]}, "run_times": {"this_property": ["r²SCAN single point (24 atoms, 32 k-points, spin-polarised): 44 s on 4 vCPUs (Intel Xeon).", "NumPy and SciPy, dipolar sum over the spin density: 32 s on 4 vCPUs (Intel Xeon).", "r²SCAN single point with force-theorem magnetic anisotropy, continued from the converged state, 2 runs (24 atoms, 32 k-points, spin-polarised): 2.5 min and 6.7 min (256-point k-mesh for the non-self-consistent bands) on 4 vCPUs (Intel Xeon).", "Together these used 42 vCPU-minutes."]}}